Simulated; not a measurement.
{"material": "amorphous Zr₀.₈Er₀.₂O₁.₉ on monolayer MoS₂", "family": "amorphous insulators on monolayer channels", "design": {"channel": "MoS2", "host": "Zr", "guest": "Er", "share": 0.2, "nitrogen": 0}, "what": "one periodic stack of amorphous Zr₀.₈Er₀.₂O₁.₉ and monolayer MoS₂, with two interfaces", "formula": "Er8Mo12Zr32H8O80S24", "method": "A stack is periodic, with one perfect trigonal prismatic sheet of 12 formula units between the two faces of a film of the insulator. The film was melted and quenched alone by the learned potential PET-MAD, with every mass set to 25 u, and four hydrogens on each face, which extra anions balance (two H₂O in an oxide). Restraints kept it within 21 Å, the anions apart, and each hydrogen on an anion near its face. That potential, with D3's dispersion, laid the sheet on the film and set the stack's height. Then r²SCAN+rVV10 relaxed its atoms for up to about eight steps at Γ, and r²SCAN at one other k-point lined up the sheet and the film's middle by the potentials at their atoms. The insulator's edges are medians over 6 cells of the glass alone, which PET-MAD quenched and r²SCAN relaxed. They are from PBE0 with 1/ε∞ of exact exchange, in one snapshot of PET-MAD's zero-point and 300 K vibrations. The sheet is cut from the 2H crystal, as r²SCAN+rVV10 relaxes that. Its edges are the free sheet's in HSE06, each moved as spin–orbit coupling moves r²SCAN's. The code is our DFT code, but for the crystal, the spin–orbit shifts and the glass's ε∞, which are VASP's.", "check_against_measurements": {"summary": "This method failed its check, against 20 barriers for holes by photoemission on MoS₂ and WS₂ of one or more layers. A change of insulator was 1.31 eV off (root mean square), where 0.5 was allowed and predicting no change gives 1.28. The values were 1.0 eV off, and the worst, one each of TiO₂ and ZnO, 2.5 eV. Three changes of channel on silica were 0.95 eV off, against 0.57. Six conduction edges by internal photoemission were from 0.4 eV too low to 1.4 eV too high. These figures are from before hydrogen was tethered to the anions in the melt. The channel's gap, which the barrier for electrons subtracts, is unchecked, as are the density, the permittivity and the bonds.", "properties": {}}, "known_limit": "Where our DFT code holds a lanthanide's 4f shell in the core, it uses pslibrary's PAW files with an added f projector. That projector was set by agreement with VASP, so a repeat in VASP isn't wholly independent.", "caveats": ["The barriers rest on the dipoles of the film's faces, which the potential and the assumed amount of hydrogen set, and the standard errors leave that out. The potential feels no long-range field, and nothing keeps a film unpolarised. So a stack's barriers are for the film's middle, between faces whose own can differ by 2 eV. An insulator that is grown on a sheet may meet it quite differently, and its screening of the sheet's gap isn't included.", "A stack has a gap if r²SCAN gives it over 0.3 eV at its one k-point. The others are averaged in, and the mean is unsound if they are the majority.", "The learned potential treated Er as Y. DFT has Er with its 4f shell in the core, so the edges leave out any 4f levels.", "By our own rule, a cell is partly crystallised if its cations' strongest Bragg peak is over half a perfect crystal's. Glassy ones have 0.15 to 0.4 of it, and some lie between.", "The hybrid's gaps of these glasses can miss those of real films by about 2 eV either way. Silica's is 9.9 eV against a measured 8.9 (Afanas'ev and Stesmans, 2000).", "The quick quench leaves defects in some films, such as molecules of water, or silicon with under four anions."], "against_photoemission": "This very pair wasn't compared. In the check's ZrO₂ on monolayer MoS₂, the barrier for holes is 1.51 eV below one group's measured value. In the check's ZrO₂ on multilayer MoS₂, the barrier for holes is 0.23 eV above one group's measured value. Those two groups' measurements conflict by about 1.7 eV, once the calculated change with thickness is allowed for. This design may miss by another amount.", "this_stack": {"electron_barrier_ev": 2.09, "hole_barrier_ev": 1.412, "r2scan_gap_at_one_k_point_ev": 2.136}, "mean_of_all_stacks": {"electron_barrier_ev": 2.247, "hole_barrier_ev": 1.257, "percent_with_a_gap": 100.0}, "partly_crystallised": false, "strongest_bragg_peak_of_the_cations": 0.374, "closest_pair_across_without_hydrogen": {"atoms": "S–O", "angstrom": 3.04}, "hydrogens_on_no_anion": 0, "oxygens_with_two_or_more_hydrogens": 0, "quench_ps": 14.1, "structure_from_learned_potential": {"lattice_angstrom": [[11.0, 0.0, 0.0], [-5.5, 9.526, 0.0], [0.0, 0.0, 26.536]], "sites_fractional": [["Mo", 0.1702, 0.651, 0.0606], ["S", 0.8373, 0.3186, 0.0031], ["S", 0.8372, 0.3179, 0.1202], ["Mo", 0.3368, 0.9849, 0.0608], ["S", 0.0027, 0.6514, 0.0027], ["S", 0.0053, 0.6533, 0.1199], ["Mo", 0.1695, 0.1518, 0.0608], ["S", 0.8371, 0.8189, 0.0027], ["S", 0.8373, 0.8194, 0.1197], ["Mo", 0.3367, 0.4847, 0.0608], ["S", 0.0033, 0.152, 0.0025], ["S", 0.0035, 0.1519, 0.1197], ["Mo", 0.5044, 0.8184, 0.0603], ["S", 0.1698, 0.4838, 0.0024], ["S", 0.1707, 0.4854, 0.1195], ["Mo", 0.5036, 0.3178, 0.0614], ["S", 0.1696, 0.9851, 0.0024], ["S", 0.1696, 0.986, 0.1189], ["Mo", 0.6709, 0.6518, 0.0614], ["S", 0.3374, 0.3181, 0.0026], ["S", 0.3361, 0.3184, 0.1191], ["Mo", 0.8373, 0.9855, 0.0611], ["S", 0.5043, 0.6509, 0.0023], ["S", 0.5033, 0.6521, 0.1193], ["Mo", 0.6704, 0.1518, 0.0613], ["S", 0.3369, 0.8182, 0.0018], ["S", 0.3378, 0.8172, 0.1185], ["Mo", 0.8377, 0.485, 0.0619], ["S", 0.5044, 0.1522, 0.0026], ["S", 0.5031, 0.1509, 0.1199], ["Mo", 0.0032, 0.8185, 0.0611], ["S", 0.6714, 0.4841, 0.0035], ["S", 0.6703, 0.4852, 0.1203], ["Mo", 0.0038, 0.318, 0.0613], ["S", 0.6717, 0.9867, 0.0024], ["S", 0.6698, 0.9848, 0.1195], ["O", 0.9396, 0.4654, 0.6713], ["O", 0.5891, 0.8485, 0.6575], ["O", 0.5162, 0.3156, 0.8136], ["Er", 0.3046, 0.5655, 0.3066], ["O", 0.3644, 0.1041, 0.5128], ["O", 0.2329, 0.5384, 0.4633], ["O", 0.8257, 0.2616, 0.4046], ["O", 0.9516, 0.977, 0.8065], ["Zr", 0.0283, 0.6042, 0.3275], ["Zr", 0.7201, 0.2798, 0.6586], ["O", 0.6407, 0.5692, 0.8948], ["O", 0.8505, 0.8556, 0.4507], ["Zr", 0.9267, 0.4666, 0.7598], ["O", 0.2844, 0.6636, 0.5717], ["Zr", 0.902, 0.8063, 0.7634], ["O", 0.1905, 0.8333, 0.3448], ["O", 0.455, 0.8206, 0.2953], ["Zr", 0.1865, 0.2311, 0.6738], ["O", 0.4744, 0.594, 0.5975], ["O", 0.3573, 0.8437, 0.4797], ["Zr", 0.6977, 0.102, 0.4512], ["O", 0.2732, 0.1556, 0.3767], ["Zr", 0.5691, 0.9115, 0.7288], ["O", 0.7787, 0.3472, 0.5822], ["O", 0.1926, 0.4385, 0.678], ["O", 0.8334, 0.7606, 0.5982], ["Zr", 0.9404, 0.7339, 0.4381], ["O", 0.0575, 0.7007, 0.4967], ["Zr", 0.1214, 0.5312, 0.6319], ["O", 0.2411, 0.7925, 0.6759], ["O", 0.6644, 0.7321, 0.3153], ["O", 0.4798, 0.1097, 0.3067], ["O", 0.8633, 0.3709, 0.3139], ["O", 0.5823, 0.7764, 0.5144], ["O", 0.6515, 0.1121, 0.5224], ["O", 0.5385, 0.4067, 0.548], ["Zr", 0.606, 0.8608, 0.3441], ["O", 0.3881, 0.9456, 0.7717], ["Er", 0.2916, 0.4576, 0.541], ["O", 0.5399, 0.0737, 0.6923], ["O", 0.8682, 0.1027, 0.4829], ["Er", 0.8401, 0.9566, 0.6526], ["O", 0.1801, 0.6631, 0.2773], ["Er", 0.5498, 0.1648, 0.7746], ["O", 0.2037, 0.286, 0.7665], ["O", 0.0769, 0.2756, 0.4125], ["Zr", 0.3541, 0.0014, 0.6498], ["O", 0.7177, 0.5846, 0.4111], ["O", 0.8598, 0.5944, 0.2803], ["O", 0.4553, 0.3064, 0.4391], ["O", 0.4063, 0.4011, 0.6907], ["O", 0.1312, 0.3378, 0.2765], ["O", 0.2064, 0.9462, 0.5875], ["O", 0.4115, 0.7305, 0.7491], ["Zr", 0.0122, 0.073, 0.4483], ["O", 0.0842, 0.388, 0.5823], ["O", 0.4331, 0.9335, 0.5877], ["Zr", 0.8912, 0.0934, 0.7716], ["O", 0.6094, 0.3795, 0.3295], ["Zr", 0.8004, 0.8299, 0.5308], ["O", 0.5388, 0.1181, 0.4099], ["Zr", 0.0379, 0.4407, 0.4331], ["O", 0.1024, 0.842, 0.7953], ["Er", 0.8722, 0.1963, 0.5631], ["O", 0.6142, 0.9082, 0.4205], ["Zr", 0.6715, 0.4991, 0.8318], ["Zr", 0.5646, 0.2272, 0.546], ["O", 0.3074, 0.9252, 0.213], ["O", 0.1929, 0.2312, 0.4948], ["O", 0.7977, 0.1599, 0.6424], ["Zr", 0.3242, 0.9015, 0.2846], ["Zr", 0.6749, 0.2322, 0.3427], ["Zr", 0.2196, 0.7679, 0.7515], ["O", 0.8005, 0.6379, 0.5049], ["O", 0.1221, 0.9441, 0.4303], ["O", 0.3784, 0.4174, 0.3354], ["Er", 0.3098, 0.383, 0.4134], ["O", 0.4208, 0.332, 0.2374], ["Zr", 0.3583, 0.0967, 0.4359], ["Zr", 0.5236, 0.8095, 0.5871], ["O", 0.0199, 0.6367, 0.5934], ["Zr", 0.8864, 0.5145, 0.5322], ["O", 0.99, 0.1326, 0.7059], ["Zr", 0.9021, 0.6615, 0.6516], ["O", 0.2982, 0.3004, 0.5989], ["O", 0.9568, 0.3023, 0.7944], ["O", 0.8456, 0.4904, 0.8228], ["O", 0.7163, 0.6478, 0.7813], ["O", 0.0067, 0.9773, 0.5221], ["O", 0.4524, 0.5347, 0.4723], ["O", 0.9726, 0.0403, 0.3668], ["O", 0.7244, 0.072, 0.3279], ["Zr", 0.7214, 0.5979, 0.3365], ["O", 0.7548, 0.9045, 0.7349], ["O", 0.4289, 0.6731, 0.3803], ["Zr", 0.1811, 0.1079, 0.5594], ["O", 0.5168, 0.2225, 0.621], ["Er", 0.9668, 0.2375, 0.3358], ["O", 0.2606, 0.097, 0.6812], ["O", 0.751, 0.9508, 0.576], ["Zr", 0.4404, 0.7244, 0.4545], ["O", 0.7087, 0.4992, 0.6514], ["O", 0.7308, 0.327, 0.7333], ["Er", 0.3246, 0.5082, 0.742], ["Zr", 0.2371, 0.8082, 0.5415], ["Zr", 0.6046, 0.4796, 0.4744], ["O", 0.047, 0.1106, 0.6121], ["O", 0.122, 0.4882, 0.3562], ["O", 0.9295, 0.8357, 0.6889], ["O", 0.6994, 0.3638, 0.4902], ["O", 0.2155, 0.0495, 0.2862], ["O", 0.1458, 0.5626, 0.7672], ["O", 0.9302, 0.7497, 0.3557], ["Zr", 0.1006, 0.964, 0.3475], ["Zr", 0.3926, 0.2511, 0.3045], ["O", 0.974, 0.5734, 0.4063], ["O", 0.9736, 0.6621, 0.7319], ["Zr", 0.5089, 0.4429, 0.6254], ["O", 0.6889, 0.0698, 0.7804], ["O", 0.9512, 0.3933, 0.5017], ["H", 0.4078, 0.3228, 0.2015], ["H", 0.2554, 0.9629, 0.1968], ["H", 0.1426, 0.3009, 0.2451], ["H", 0.8224, 0.5102, 0.2602], ["H", 0.6154, 0.6074, 0.9225], ["H", 0.0562, 0.3481, 0.8013], ["H", 0.2554, 0.2489, 0.7836], ["H", 0.1506, 0.9242, 0.816]]}, "structure_after_r2scan": {"lattice_angstrom": [[11.0, 0.0, 0.0], [-5.5, 9.526, 0.0], [0.0, 0.0, 26.536]], "sites_fractional": [["Mo", 0.1631, 0.6204, 0.0599], ["S", 0.8295, 0.2872, 0.0015], ["S", 0.8298, 0.2866, 0.1193], ["Mo", 0.3297, 0.9533, 0.0598], ["S", 0.9955, 0.6193, 0.0012], ["S", 0.997, 0.621, 0.1191], ["Mo", 0.1622, 0.1203, 0.0594], ["S", 0.8288, 0.7863, 0.0011], ["S", 0.8295, 0.7866, 0.1189], ["Mo", 0.3294, 0.4537, 0.0599], ["S", 0.9953, 0.1203, 0.0009], ["S", 0.9964, 0.1201, 0.1188], ["Mo", 0.4961, 0.7869, 0.0599], ["S", 0.1626, 0.4534, 0.0012], ["S", 0.1632, 0.4539, 0.119], ["Mo", 0.4967, 0.2866, 0.0601], ["S", 0.1626, 0.9531, 0.0008], ["S", 0.1618, 0.9539, 0.1177], ["Mo", 0.6628, 0.6195, 0.0602], ["S", 0.3304, 0.2874, 0.0009], ["S", 0.3288, 0.2862, 0.1182], ["Mo", 0.8294, 0.9534, 0.06], ["S", 0.4964, 0.6204, 0.0014], ["S", 0.4958, 0.6201, 0.1189], ["Mo", 0.6629, 0.1203, 0.0602], ["S", 0.3296, 0.7868, 0.0009], ["S", 0.3297, 0.7867, 0.1186], ["Mo", 0.8298, 0.4535, 0.0606], ["S", 0.4967, 0.1204, 0.0011], ["S", 0.4959, 0.1197, 0.119], ["Mo", 0.9955, 0.7862, 0.0597], ["S", 0.6637, 0.4527, 0.0018], ["S", 0.6627, 0.4531, 0.1194], ["Mo", 0.9962, 0.2868, 0.0601], ["S", 0.663, 0.954, 0.0013], ["S", 0.6627, 0.9533, 0.119], ["O", 0.9395, 0.4747, 0.6707], ["O", 0.596, 0.8598, 0.6571], ["O", 0.5272, 0.3215, 0.813], ["Er", 0.3058, 0.5736, 0.3102], ["O", 0.3676, 0.1148, 0.5125], ["O", 0.2344, 0.545, 0.4651], ["O", 0.831, 0.2699, 0.4048], ["O", 0.9584, 0.9892, 0.8054], ["Zr", 0.0279, 0.6102, 0.3283], ["Zr", 0.7214, 0.2877, 0.6586], ["O", 0.6375, 0.5617, 0.8979], ["O", 0.8532, 0.8646, 0.4504], ["Zr", 0.9287, 0.4772, 0.7589], ["O", 0.2842, 0.6703, 0.5721], ["Zr", 0.9041, 0.8175, 0.7623], ["O", 0.1969, 0.8456, 0.347], ["O", 0.457, 0.8286, 0.2975], ["Zr", 0.1854, 0.2417, 0.6716], ["O", 0.4741, 0.6034, 0.5964], ["O", 0.3575, 0.851, 0.4805], ["Zr", 0.7018, 0.1121, 0.4522], ["O", 0.2753, 0.1658, 0.3769], ["Zr", 0.5725, 0.9187, 0.7283], ["O", 0.78, 0.3559, 0.5823], ["O", 0.1889, 0.4458, 0.6776], ["O", 0.8317, 0.7682, 0.5976], ["Zr", 0.9436, 0.7425, 0.4385], ["O", 0.0591, 0.7063, 0.4963], ["Zr", 0.1205, 0.5389, 0.6307], ["O", 0.2434, 0.8065, 0.676], ["O", 0.669, 0.7426, 0.3161], ["O", 0.4832, 0.1184, 0.3077], ["O", 0.8686, 0.3806, 0.3152], ["O", 0.5861, 0.7887, 0.5143], ["O", 0.6566, 0.1233, 0.5234], ["O", 0.5447, 0.4173, 0.5487], ["Zr", 0.6103, 0.8708, 0.3449], ["O", 0.3964, 0.9533, 0.7709], ["Er", 0.2919, 0.4683, 0.5415], ["O", 0.5433, 0.0841, 0.6927], ["O", 0.8701, 0.1082, 0.4841], ["Er", 0.8434, 0.9675, 0.6522], ["O", 0.1832, 0.672, 0.2799], ["Er", 0.5572, 0.1699, 0.7745], ["O", 0.1983, 0.297, 0.7674], ["O", 0.0807, 0.2852, 0.413], ["Zr", 0.3571, 0.014, 0.6495], ["O", 0.7204, 0.5934, 0.4111], ["O", 0.8614, 0.6003, 0.2806], ["O", 0.4569, 0.3173, 0.4391], ["O", 0.4045, 0.415, 0.6897], ["O", 0.1372, 0.3492, 0.2814], ["O", 0.2098, 0.9582, 0.5873], ["O", 0.4138, 0.736, 0.7473], ["Zr", 0.0155, 0.0823, 0.4484], ["O", 0.0846, 0.3957, 0.5813], ["O", 0.4336, 0.9401, 0.5882], ["Zr", 0.8972, 0.1054, 0.7709], ["O", 0.6128, 0.3873, 0.3283], ["Zr", 0.804, 0.8423, 0.5304], ["O", 0.5439, 0.1305, 0.4109], ["Zr", 0.0407, 0.4498, 0.4342], ["O", 0.1083, 0.8564, 0.7927], ["Er", 0.8729, 0.2048, 0.5634], ["O", 0.6138, 0.9182, 0.421], ["Zr", 0.6765, 0.5059, 0.8322], ["Zr", 0.5672, 0.2371, 0.5462], ["O", 0.3108, 0.9306, 0.2136], ["O", 0.1974, 0.2423, 0.494], ["O", 0.8003, 0.1692, 0.642], ["Zr", 0.3265, 0.9091, 0.2861], ["Zr", 0.6784, 0.2397, 0.3433], ["Zr", 0.2246, 0.7792, 0.751], ["O", 0.8036, 0.6476, 0.5046], ["O", 0.1241, 0.954, 0.4301], ["O", 0.3858, 0.4299, 0.3387], ["Er", 0.3114, 0.3913, 0.4158], ["O", 0.3986, 0.3382, 0.2397], ["Zr", 0.3612, 0.1065, 0.4359], ["Zr", 0.5276, 0.8196, 0.5871], ["O", 0.0224, 0.6467, 0.5929], ["Zr", 0.8867, 0.5214, 0.532], ["O", 0.9913, 0.1409, 0.7042], ["Zr", 0.9029, 0.6716, 0.6511], ["O", 0.2997, 0.3131, 0.5977], ["O", 0.9578, 0.313, 0.7934], ["O", 0.8534, 0.5038, 0.8228], ["O", 0.7214, 0.6595, 0.784], ["O", 0.0126, 0.9843, 0.5216], ["O", 0.4531, 0.5432, 0.4741], ["O", 0.9751, 0.0501, 0.367], ["O", 0.7305, 0.0826, 0.3284], ["Zr", 0.7231, 0.6064, 0.3366], ["O", 0.7615, 0.9149, 0.7344], ["O", 0.4302, 0.6809, 0.3813], ["Zr", 0.1849, 0.1195, 0.5584], ["O", 0.5179, 0.2311, 0.621], ["Er", 0.9703, 0.2475, 0.3382], ["O", 0.2621, 0.1102, 0.6794], ["O", 0.7557, 0.9632, 0.5761], ["Zr", 0.442, 0.7333, 0.4551], ["O", 0.7087, 0.5092, 0.6522], ["O", 0.7341, 0.3317, 0.7336], ["Er", 0.3187, 0.5146, 0.7411], ["Zr", 0.2368, 0.8156, 0.5423], ["Zr", 0.6071, 0.4904, 0.4744], ["O", 0.0466, 0.1215, 0.6105], ["O", 0.1243, 0.497, 0.3581], ["O", 0.9322, 0.8472, 0.6874], ["O", 0.7012, 0.3732, 0.49], ["O", 0.2195, 0.0569, 0.2873], ["O", 0.1479, 0.5724, 0.7655], ["O", 0.9336, 0.7575, 0.3555], ["Zr", 0.1024, 0.9725, 0.3478], ["Zr", 0.3954, 0.2616, 0.3074], ["O", 0.9747, 0.5808, 0.4069], ["O", 0.9723, 0.6713, 0.731], ["Zr", 0.5109, 0.4547, 0.6252], ["O", 0.6928, 0.0768, 0.7802], ["O", 0.9479, 0.3963, 0.5017], ["H", 0.3743, 0.3006, 0.2061], ["H", 0.247, 0.9544, 0.1978], ["H", 0.1653, 0.3126, 0.2536], ["H", 0.8225, 0.5131, 0.262], ["H", 0.6359, 0.631, 0.9191], ["H", 0.0567, 0.3568, 0.8015], ["H", 0.2447, 0.2544, 0.7848], ["H", 0.1535, 0.9377, 0.8142]]}, "definitions": "The barrier for holes is the channel's valence edge less the insulator's, and that for electrons is the insulator's conduction edge less the channel's. By our own rule, the glass's valence edge passes over one filled level for every 20 anions, which in oxides usually puts it 0.2 to 0.7 eV under the highest, and with nitrogen can put it further. Its conduction edge passes over up to as many empty levels that are spread over fewer than ten atoms.", "run_times": ["r²SCAN and HSE06 on the channel in our DFT code, 2 runs (3 to 12 atoms): 8 to 30 s each on 16 vCPUs (AMD EPYC, Intel Xeon).", "melt, quench and vibrations of the glass with PET-MAD, 6 runs (87 atoms): 1,726 to 1,826 s each on 4 vCPUs (AMD EPYC).", "r²SCAN relaxation of the glass in our DFT code, 6 runs (87 atoms): 86 to 186 s each on 16 vCPUs (AMD EPYC).", "levels of the glass in our DFT code, once with HSE06 and twice with dielectric-dependent PBE0, 6 runs (87 atoms): 162 to 444 s each on 16 vCPUs (AMD EPYC, Intel Xeon).", "melt and quench of the film with PET-MAD, 16 runs (128 atoms): 2,053 to 2,733 s each on 4 vCPUs (AMD EPYC).", "relaxation of the sheet on the film with PET-MAD and D3, 16 runs (164 atoms): 289 to 742 s each on 4 vCPUs (AMD EPYC, Intel Xeon).", "r²SCAN+rVV10 relaxation of the stack in our DFT code, 16 runs (164 atoms): 76 to 183 s each on 16 vCPUs (AMD EPYC, Intel Xeon)."]}